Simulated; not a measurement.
{"formula": "Pb2(AsF6)(HF2)F2", "space_group": "P-1", "property": "relaxed structure and formation energy", "method": {"name": "r²SCAN+rVV10", "program": "dft", "known_error": "On layered crystals in our tests, it missed measured formation enthalpies by 0.08 eV per atom and volumes by 1.9% on average; but in 131 F-rich crystals, r²SCAN+rVV10, mostly without a U, made every volume smaller than the measured one, by 6% on average. Its competing phases and elements may have used any of our builds. Put on one zero, their energies agreed within 0.13 meV per atom in nine of ten, but about one magnetic run in fifty ended in another state."}, "notes": ["The values with spin–orbit coupling rest on a further run, with no atom moved. All the others leave it out. In our tests on four compounds of Pb, formation energies lay 0.12 eV per atom below measured enthalpies on average without the coupling, and 0.03 below with it.", "The hull is built from a list of measured and predicted phases of these elements, in the same method. Most of those were relaxed by a learned potential and then loosely by DFT, which in a few left the potential's cell as it was.", "Without spin–orbit coupling, which lowers free atoms of Tl, Pb, Bi and Po, the cohesive energy is too high.", "A label such as F1 counts that element's sites, in the structure's order.", "Our list of phases has no other structure of this formula, so none was compared.", "Without spin–orbit coupling, the gap in r²SCAN+rVV10 of a halide of Tl or Pb is typically about 10% too narrow."], "structure": {"cell": {"a": 4.566, "b": 4.736, "c": 8.879, "alpha": 86.21, "beta": 76.53, "gamma": 81.61}, "sites": [["Pb", "2i", 0.3288, 0.5296, 0.3137], ["As", "1a", 0, 0, 0], ["H", "1f", 0.5, 0, 0.5], ["F", "2i", 0.0743, 0.1092, 0.1692], ["F", "2i", 0.161, 0.2824, 0.8932], ["F", "2i", 0.2133, 0.52, 0.5823], ["F", "2i", 0.3487, 0.7849, 0.9617], ["F", "2i", 0.3969, 0.0264, 0.3942]], "relaxed_in": "r²SCAN+rVV10", "before_relaxation": {"source": "a calculated one from the Open Quantum Materials Database", "space_group": "P-1", "cell": {"a": 4.45, "b": 4.596, "c": 8.567, "alpha": 86.24, "beta": 75.74, "gamma": 80.96}, "sites": [["Pb", "2i", 0.3188, 0.5439, 0.3071], ["As", "1a", 0, 0, 0], ["H", "1f", 0.5, 0, 0.5], ["F", "2i", 0.0553, 0.1106, 0.182], ["F", "2i", 0.1597, 0.3003, 0.8925], ["F", "2i", 0.2141, 0.5238, 0.586], ["F", "2i", 0.3704, 0.7819, 0.9617], ["F", "2i", 0.3862, 0.0294, 0.3938]]}}, "values": {"formation_energy_eV_per_atom": -2.414, "energy_above_hull_meV_per_atom": 0, "cohesive_energy_eV_per_atom": 3.88, "band_gap_eV": 5.12, "gap_is_direct": false, "least_direct_gap_eV": 5.24, "density_g_per_cm3": 6.12, "volume_Å3_per_atom": 13.19, "magnetic_order": "none", "formation_energy_with_spin_orbit_eV_per_atom": -2.36, "band_gap_with_spin_orbit_eV": 5.07, "least_direct_gap_with_spin_orbit_eV": 5.09, "dimensions_of_bonding": 2, "is_polar": false, "nearest_neighbours_Å": {"H–F": 1.14, "As–F": 1.73, "Pb–F": 2.32}, "neighbours": {"Pb": "8 F at 2.32 to 2.94 Å [2 more F at 3.14 to 3.21 Å]", "As": "6 F (2 at 1.73 and 4 at 1.74 Å) [AsF₆ octahedron]", "H": "2 F at 1.14 Å (180° apart)", "F1": "1 As at 1.74 Å", "F2 and F4": "1 As at 1.73 to 1.74 Å and 1 Pb at 2.83 to 2.92 Å (As–F–Pb 131 to 148°)", "F3": "3 Pb (1 at 2.32, 1 at 2.45 and 1 at 2.47 Å)", "F5": "1 H at 1.14 Å and 2 Pb at 2.44 and 2.59 Å (Pb–F–Pb 141°)"}, "shortest_distances_of_other_pairs_Å": {"Pb–Pb": 3.94}, "lowest_mixture_of_other_formulas": [{"formula": "Pb(AsF6)F", "space_group": "P-1", "share_of_atoms": 0.643, "formation_energy_eV_per_atom": -2.489, "structure_is_from": "the Materials Project"}, {"formula": "PbHF3", "space_group": "P2_1/m", "share_of_atoms": 0.357, "formation_energy_eV_per_atom": -2.261, "structure_is_from": "OQMD"}], "energy_above_that_mixture_meV_per_atom": -6}, "notes_on_the_results": {"notes": ["DFT reaches this structure both by itself and after a learned potential has taken the relaxation's first steps. No distortion of lower symmetry was looked for, except any that an order of spins or orbitals brings, so the crystal may be unstable against one.", "Through its 8 F, Pb shares edges with 2 Pb, and corners with 4 Pb and 3 As. Through its 6 F, As shares corners with 6 Pb.", "The strongest bonds, judged by their lengths, form layers and separate AsF₆ groups, and the shortest contact between those is F–F at 2.72 Å.", "The formation energy is relative to fcc Pb, grey As, H₂ molecules and F₂ molecules.", "The relaxed crystal is itself among the listed phases, one from OQMD.", "No moments survive from a start with parallel spins.", "The band gap is indirect, from the zone-boundary point k = (0, 0.5, 0) to the zone-boundary point k = (0, 0, 0.5). The least direct gap lies at the zone-boundary point k = (0, 0.5, 0). Here k is in the reciprocal axes of the conventional cell."]}, "run_times": {"relaxation_and_ground_state": ["The learned potential PET-MAD, first guess at the structure, which DFT may not use (14 atoms): 12 s on 4 vCPUs (AMD EPYC).", "r²SCAN+rVV10 single point, 2 runs (14 atoms, spin-polarised): 8 s (50 k-points) and 11 s (60 k-points) on 16 vCPUs (Intel Xeon).", "r²SCAN+rVV10 single point (14 atoms, 40 k-points): 12 s on 4 vCPUs (Intel Xeon).", "r²SCAN+rVV10 relaxation, 4 runs (14 atoms): from 9 s (40 k-points, 6 steps) to 21 s (50 k-points, 9 steps) on 16 vCPUs (Intel Xeon), summing to 57 s.", "r²SCAN+rVV10 single point with band energies, 3 runs (14 atoms, 50 k-points): from 6 s (bands at 30 k-points) to 16 s (bands at 210 k-points) on 16 vCPUs (Intel Xeon), summing to 29 s.", "r²SCAN+rVV10+SOC single point with band energies (14 atoms, 40 k-points, bands at 12 k-points): 14 s on 16 vCPUs (Intel Xeon).", "Together these used 33 vCPU-minutes."]}}